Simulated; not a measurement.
{"formula": "ZnNi4O8", "space_group": "R-3m", "property": "quasiparticle band gap", "method": {"name": "G₀W₀ from HSE06, without phonons or spin–orbit coupling, but for the values that name the coupling", "program": "VASP 6.6.1", "known_error": "In our tests on 15 magnetic insulators of 3d metals, G₀W₀ from HSE06 was within 0.45 eV of the measured gap, mostly an optical one, in five of divalent manganese, and 0.8 to 1.8 eV too wide in the others, but in one more, which r²SCAN leaves nearly without a gap, it was 1.1 eV too narrow."}, "notes": ["The d orbitals of Ni are filled as in the ground state, but neither HSE06 nor G₀W₀ has a U.", "Whether the gap is direct is judged in the zone of the magnetic cell, which is twice as large as the crystal's primitive cell and folds its bands.", "HSE06 can hold up moments and open a false gap in a compound that is really a metal, as many with one d electron or a mixed valence are.", "VASP gives the quasiparticle levels, in the ground state's magnetic order, and our own scripts extrapolate them in k-points and basis and interpolate them between k-points.", "The remaining notes are on the crystal's structure and ground state.", "r²SCAN+U can choose the wrong magnetic order, or give one to a crystal that really has none."], "caution": "Some of these results are doubtful; see the notes after them.", "structure": {"cell": {"a": 5.654, "c": 14.815}, "sites": [["Zn", "3a", 0, 0, 0], ["Ni", "3b", 0, 0, 0.5], ["Ni", "9d", 0.5, 0, 0.5], ["O", "6c", 0, 0, 0.2305], ["O", "18h", 0.1539, 0.8461, 0.099]], "relaxed_in": "r²SCAN+U (U = 2.4 eV on Ni)", "starting_structure": "a calculated one from the Alexandria database"}, "values": {"band_gap_eV": 1.64, "gap_type": "direct, or nearly so", "least_direct_gap_eV": 1.64, "numerical_error_eV": 0.17, "band_gap_with_spin_orbit_eV": 1.63, "band_gap_in_HSE06_eV": 1.5, "quasiparticle_weight_at_valence_top": 0.74, "quasiparticle_weight_at_conduction_bottom": 0.72}, "ground_state": {"method": "r²SCAN+U", "program": "our DFT code", "energy_above_hull_meV_per_atom": 89, "band_gap_eV": 0.29, "magnetic_order": "antiferromagnetic"}, "notes_on_the_results": {"notes": ["Other k-points, in another valley or along a flat band, lie so near an edge in energy that whether the gap is direct is too close to tell.", "By their charge within the atoms' spheres, the states at the top are 56% O p and 29% Ni d, and those at the bottom 58% Ni d and 22% O p. In these runs HSE06's own gap is 1.50 eV. The electrons' permittivity ε∞, in the RPA on HSE06's orbitals, is 4.8 on the finest mesh, and 5.1 on the one before. The quasiparticles' weights Z are 0.74 at the top and 0.72 at the bottom.", "Convergence: meshes of 2 and 8 k-points, with the screening and the empty bands cut off at 100 eV, put the two edge states 2.00 eV apart. Extrapolating the mesh changes that by +0.01 eV, and extrapolating the basis by −0.38 eV. These steps are numerical, and only their sum is G₀W₀'s gap. The basis's effect was found by G₀W₀ from r²SCAN+U on a coarse mesh, in the chemical cell with parallel spins, with cutoffs of up to 390 eV, and carried to these states by a fit on their orbitals. The gap's numerical error is about ±0.17 eV, mostly from the basis.", "With spin–orbit coupling and the spins along c, the gap is 1.63 eV. The shifts are those of like states in self-consistent r²SCAN+U, at the edges' k-points and others near them in energy. That run has a U of 4 eV, starts from the collinear filling of the d orbitals, and tries no other."]}, "run_times": {"this_property": ["VASP, G₀W₀@HSE06 quasiparticle energies with ground states in r²SCAN+U and HSE06 (26 atoms, 2 k-points, 768 bands, 100 eV screening cutoff, spin-polarised): 25 min on 16 vCPUs (Intel Xeon).", "VASP, G₀W₀@HSE06 quasiparticle energies with ground states in r²SCAN+U and HSE06 (26 atoms, 2×2×2 k-mesh, 768 bands, 100 eV screening cutoff, spin-polarised): 2.1 h on 32 vCPUs (Intel Xeon).", "VASP, G₀W₀@r²SCAN+U quasiparticle energies with their ground state (13 atoms, 4 k-points, 384 bands, 100 eV screening cutoff, spin-polarised): 3.8 min on 16 vCPUs (AMD EPYC).", "VASP, G₀W₀@r²SCAN+U quasiparticle energies with their ground state, 2 runs (13 atoms, 4 k-points, spin-polarised): 10 min (1,376 bands, 260 eV screening cutoff) and 43 min (2,464 bands, 390 eV screening cutoff) on 32 vCPUs (Intel Xeon).", "VASP, r²SCAN+U band energies with and without spin–orbit coupling, including their ground state (26 atoms, 2 k-points, spin-polarised): 22 min on 16 vCPUs (Intel Xeon).", "Together these used 110 vCPU-hours."]}}